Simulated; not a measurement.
{"formula": "C6H8N2O", "space_group": "P2_1/c", "property": "orbital make-up of the electronic states", "method": {"name": "r²SCAN+rVV10, with Löwdin's projections of the states", "program": "our DFT code", "known_error": "In our tests on 61 crystals, our DFT code and VASP agreed within 0.05 eV on a centre and 1 point on a share nine times in ten, but another choice of orbitals often changes a share by 10 to 60% of itself, and typically moves a centre by 0.1 eV, or by 0.3 for an early metal's d and 0.7 for a metal's p."}, "notes": ["Our DFT code projects the states on free atoms' orbitals, made orthogonal by Löwdin's method, and our own script averages over energy, so counts and shares are approximate.", "A shell's centre is the mean energy of the middle 80% of its filled states, over all its element's atoms, and its marks are the means around their 10% and 90% points. Its count includes its share of the bonds, so a formally empty shell has one too.", "What a shell has below the lowest energy that is counted, as in the 2s bands of N, O and F, is left out, so its count can be short.", "Energies are from the valence-band top, and states are counted down to −12 eV. A shell may have gaps between its marks, so its centre is a mean and needn't be a level. Weight in a distant band can pull a mark far out, and the centre too.", "The shares of the highest filled and the lowest empty state are means over any states that are degenerate with them. Those within 0.3 eV can differ, since a flatter band nearby can outweigh that state.", "The rest of the states lies in shells that aren't named, such as most elements' outer s, or in no orbital, as between the atoms.", "The remaining notes are on the crystal's structure and ground state.", "In a crystal of molecules, the gap in r²SCAN+rVV10 was typically 35 to 45% narrower than by G₀W₀ in our tests."], "values": {"filled_shells": {"C 2p": {"electrons_per_atom": 2.6, "centre_eV": -5.38, "lower_mark_eV": -9.1, "upper_mark_eV": -1.9}, "H 1s": {"electrons_per_atom": 0.6, "centre_eV": -5.5, "lower_mark_eV": -9.4, "upper_mark_eV": -3.4}, "O 2p": {"electrons_per_atom": 4.7, "centre_eV": -3.35, "lower_mark_eV": -6.9, "upper_mark_eV": -0.5}, "N 2p": {"electrons_per_atom": 3.4, "centre_eV": -5.04, "lower_mark_eV": -9.8, "upper_mark_eV": -1.0}}, "shares_within_0.3_eV_of_the_valence_band_top_percent": {"C 2p": 57, "O 2p": 23, "N 2p": 13, "H 1s": 6, "the rest": 1}, "shares_within_0.3_eV_of_the_conduction_band_bottom_percent": {"C 2p": 45, "N 2p": 42, "O 2p": 4, "H 1s": 3, "the rest": 6}, "shares_of_the_highest_filled_state_percent": {"C 2p": 55, "O 2p": 24, "N 2p": 14, "H 1s": 6, "the rest": 1}, "shares_of_the_lowest_empty_state_percent": {"N 2p": 43, "C 2p": 41, "O 2p": 6, "H 1s": 2, "the rest": 8}}, "structure": {"cell": {"a": 3.775, "b": 14.479, "c": 10.938, "beta": 94.6}, "sites": [["C", "4e", 0.0836, 0.0727, 0.3882], ["C", "4e", 0.0897, 0.0653, 0.1596], ["C", "4e", 0.1761, 0.1164, 0.272], ["C", "4e", 0.3534, 0.1912, 0.0583], ["C", "4e", 0.4205, 0.2367, 0.1673], ["C", "4e", 0.4134, 0.6698, 0.8228], ["H", "4e", 0.1527, 0.1183, 0.4655], ["H", "4e", 0.1457, 0.0713, 0.9739], ["H", "4e", 0.1994, 0.5564, 0.1164], ["H", "4e", 0.2222, 0.0068, 0.4022], ["H", "4e", 0.1942, 0.6688, 0.7514], ["H", "4e", 0.3108, 0.6496, 0.9092], ["H", "4e", 0.4168, 0.2186, 0.9702], ["H", "4e", 0.3953, 0.1178, 0.703], ["O", "4e", 0.0687, 0.0106, 0.8439], ["N", "4e", 0.1944, 0.1071, 0.0567], ["N", "4e", 0.3322, 0.1971, 0.2739]], "relaxed_in": "r²SCAN+rVV10", "starting_structure": "a measured one from the Crystallography Open Database"}, "ground_state": {"method": "r²SCAN+rVV10", "program": "our DFT code", "energy_above_hull_meV_per_atom": 159, "magnetic_order": "none"}, "notes_on_the_results": {"notes": ["The remaining notes are on the crystal's structure and ground state.", "Its volume ends 9% smaller than in the measured structure from which it began. The calculation leaves out thermal and zero-point expansion."]}, "run_times": {"this_property": ["Our DFT code, r²SCAN+rVV10 single point with density of states (68 atoms, 63 k-points, 300-point k-mesh for the density of states): 2.5 min on 16 vCPUs (Intel Xeon)."]}}